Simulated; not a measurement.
{"formula": "CoPtGe4", "space_group": "R-3m", "property": "optical response and colour of a metal", "method": {"name": "r²SCAN", "program": "dft", "known_error": "In our tests on 21 metals, its reflectance near 633 nm missed the measured one by 4 percentage points in the median, but by 19 to 28 in copper, TiN and AuAl₂, and in an earlier test by 38 in VN."}, "notes": ["The spectrum is that of independent particles, without local fields or spin–orbit coupling. The free electrons' damping isn't calculated, but taken as 0.1 eV. The transitions between bands are smeared by 0.1 eV, and their lifetimes, which would smooth peaks and dips, are left out.", "A reflectance is a flat surface's at normal incidence, and the colour is that of its mirror reflection in daylight. They and ε are means over polarisations. The film is free-standing and has that mean ε, and the sunlight is AM1.5G. The sphere is far smaller than the wavelength, and a value for a range is a mean over photon energy.", "The lowest plasmon is taken as the first energy at which ε₁ rises through zero with an ε₂ under 2, or under 5 if that zero is sharp. The strongest peak of energy loss can lie far higher. Over 8 eV ε₁ often grazes zero, so the plasmon can be many eV wide, and another zero could have counted. Its energy hasn't been tested against measurement.", "The remaining notes are on the crystal's structure and ground state.", "r²SCAN puts the magnetic metals Cr, Fe and Co too low in energy beside many of their compounds, so one that has been made can seem unstable, most of all where that element is among its competing phases."], "structure": {"cell": {"a": 4.062, "c": 20.569}, "sites": [["Co", "3a", 0, 0, 0], ["Pt", "3b", 0, 0, 0.5], ["Ge", "6c", 0, 0, 0.1163], ["Ge", "6c", 0, 0, 0.37]], "relaxed_in": "r²SCAN", "starting_structure": "a guess, made by putting other elements into a known structure and scaling its cell"}, "values": {"unscreened_plasma_energy_of_free_electrons_eV": 5.02, "least_unscreened_plasma_energy_over_polarisations_eV": 4.83, "polarisation_of_plasmon_and_onset": "none, as they are those of the mean ε", "lowest_plasmon_eV": 19.16, "interband_onset_eV": null, "reflectance_percent": {"450 nm": 49, "550 nm": 52, "633 nm": 52, "650 nm": 52}, "permittivity_at_633_nm": {"ε1": 2.0, "ε2": 20}, "interband_ε2": {"0.5 eV": 54, "0.75 eV": 48, "1 eV": 37, "1.25 eV": 27, "1.5 eV": 22, "2 eV": 20, "3 eV": 18, "5 eV": 11}, "colour_CIELAB": {"L*": 77, "a*": 2, "b*": 3, "C*": 3}, "sunlight_absorbed_by_an_opaque_piece_percent": 41, "daylight_through_a_10_nm_film_percent": 24, "width_of_hyperbolic_range_eV": 0.0, "absorption_of_a_small_sphere_in_water_um2_per_um3": {"400 to 700 nm": 13, "700 to 1350 nm": 5.5}, "mean_interband_ε2_from_800_to_2500_nm": 37}, "ground_state": {"method": "r²SCAN", "program": "dft", "energy_above_hull_meV_per_atom": 57, "magnetic_order": "none"}, "notes_on_the_results": {"notes": ["The free electrons' plasma energy is 5.02 eV (5.1 across c and 4.8 along c). The mean ε₁ first rises through zero at 1.80 eV, but with an ε₂ of 19 that is too damped to count as a plasmon. The lowest zero that is sharp, or has little loss, is the plasmon at 19.16 eV.", "The mean ε₂ of the transitions between bands is already over 1 at 0.3 eV, the lowest energy that is looked at, so no onset is given. A clear window, in which it stays under 1 just above the plasmon, is looked for only where the plasmon lies under 5 eV.", "The absorption of a small sphere of it in water has no strong, clear peak between 0.5 and 5 eV, but rises to 46 μm² per μm³ by 5 eV. The sphere's plasmon needs ε₁ near −3.5 and a small ε₂.", "From 1.59 eV to 1.92 eV, ε₁ is negative for one polarisation and positive for another, and that is the widest of several such stretches. But to count as hyperbolic it has to be larger in size than ε₂ in both, and no such range is 0.05 eV wide. Within that stretch it comes nearest at 1.75 eV, where ε is −2.9 + 19i across c and 3.2 + 20i along c."]}, "run_times": {"this_property": ["r²SCAN single point with independent-particle optics (6 atoms, 784 k-points, 87 bands, k·p interpolation between the k-points): 72 s on 4 vCPUs (AMD EPYC)."]}}